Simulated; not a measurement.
{"formula": "Nb2PtS6", "space_group": "C2/m", "property": "electric field gradients and quadrupole couplings", "method": {"name": "r²SCAN+rVV10", "program": "dft", "known_error": "In our tests on 74 crystals, 83 quadrupole couplings of various elements lay typically 10% from the measured ones, and within 25% four times in five, though small ones can be far off."}, "notes": ["The gradients are for atoms at rest. Vzz is the tensor's principal value of largest size. A coupling is the size of eQVzz/h, for the isotope's tabulated quadrupole moment Q (Stone, IAEA, INDC(NDS)-0833, 2021). A site's number counts its element's sites in the structure's order.", "Spin–orbit coupling is left out, which can move the gradients at and beside Pt. In our tests it moved some heavy elements' by next to nothing, and Bi's in Bi₂Se₃ by over half."], "caution": "Some of these results are doubtful; see the notes after them.", "values": {"sites": {"Pt": {"Vzz_1e21_V_per_m2": null}, "Nb": {"Vzz_1e21_V_per_m2": -4.84, "asymmetry": 0.82, "Vzz_axis": "along b", "isotope": "93Nb", "quadrupole_coupling_size_MHz": 37.4, "highest_NQR_line_MHz": 5.88}, "S1": {"Vzz_1e21_V_per_m2": 7.47, "asymmetry": 0.75, "isotope": "33S", "quadrupole_coupling_size_MHz": 12.5, "highest_NQR_line_MHz": 6.84}, "S2": {"Vzz_1e21_V_per_m2": 6.53, "asymmetry": 0.02, "isotope": "33S", "quadrupole_coupling_size_MHz": 11.0, "highest_NQR_line_MHz": 5.48}, "S3": {"Vzz_1e21_V_per_m2": 0.92, "asymmetry": 0.89, "isotope": "33S", "quadrupole_coupling_size_MHz": 1.55, "highest_NQR_line_MHz": 0.869}}}, "structure": {"cell": {"a": 11.921, "b": 3.279, "c": 9.964, "beta": 116.04}, "sites": [["Pt", "2a", 0, 0, 0], ["Nb", "4i", 0.317, 0, 0.7083], ["S", "4i", 0.0103, 0, 0.2397], ["S", "4i", 0.2171, 0, 0.1261], ["S", "4i", 0.3392, 0, 0.4587]], "relaxed_in": "r²SCAN+rVV10", "starting_structure": "a calculated one from the Open Quantum Materials Database"}, "ground_state": {"method": "r²SCAN+rVV10", "program": "dft", "energy_above_hull_meV_per_atom": 1, "magnetic_order": "none"}, "notes_on_the_results": {"notes": ["In 10²¹ V/m², Vzz comes out as +12.5 (asymmetry 0.29) at Pt. That isn't given as a value, since it's what is left of large parts that cancel, on which our codes have disagreed.", "By Löwdin's projections, Nb's d orbitals hold 3.88 electrons, and dxy + dx²−y² − (dxz + dyz)/2 − dz² is −0.08, with z along the axis of Vzz. These counts move charge from anions to cations, so they compare only between sites with like neighbours, and to about 0.03 electron. A positive imbalance makes Vzz more positive, but uneven p orbitals, which aren't counted, often outweigh it.", "At S1, S2 and S3, a coarser mesh of k-points may change the gradient by up to a quarter, or by 0.04 × 10²¹ V/m² where it is small.", "Where the asymmetry is near 1, Vzz's sign and axis say little."]}, "run_times": {"this_property": ["r²SCAN+rVV10 single point with electric field gradients, 2 runs (9 atoms): 15 s (1,200 k-points) and 31 s (2,541 k-points) on 16 vCPUs (AMD EPYC).", "r²SCAN+rVV10 single point (9 atoms, 525 k-points): 13 s on 16 vCPUs (AMD EPYC).", "Together these used 16 vCPU-minutes."]}}